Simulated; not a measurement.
{"film": "amorphous In₂O₃", "guest": "V", "charge": "+5", "method": "Plane-wave PAW DFT in our DFT code, at Γ, in fixed periodic cells with one added atom of the guest. Many starts were proposed by a learned potential, and r²SCAN found every structure here, with a cutoff of 330 eV, coarse grids and a held total spin. Energies are single points at those structures, with a free spin and the program's search for lower electronic states, in r²SCAN, r²SCAN+rVV10 and PBEsol at 570 eV, and in HSE06 and DD-PBE0 at 510 eV. (The cutoffs are smooth, and the program's warnings quote their upper ends, 10% higher.) Another method may prefer another site, spin or path than r²SCAN's. DD-PBE0 is PBE0 with 1/ε∞ of exact exchange, here 0.23. A full shell with a wide gap was tested for a magnetic state only in r²SCAN. There is no spin–orbit coupling, and no thermal or zero-point term. A cell's highest filled and lowest empty Kohn–Sham levels are given where they lie at the guest, shifted for its images, which can put them outside the gap.", "cells": "The film is modelled by 6 periodic cells, with no surface, which were chosen from 8 for a low energy and a wide gap. First the learned potential PET-MAD-S 1.6 quenched them from the melt at a median rate of about 60 K/ps, with springs to keep hot anions from pairing. r²SCAN, in an earlier build of our DFT code, then aged each by keeping whichever of over 100 local disturbances lowered it, and r²SCAN+rVV10 relaxed it to zero stress. This record uses 2 of them.", "check_against_measurements": "This film and charge haven't been checked. In the method's main check, which it missed, singly charged ions' barriers in SiO₂ and As₂Se₃ were about a quarter too low. Six looser comparisons were from 56% too low to 31% too high, and four disputed or doubtful measurements were missed by factors of 2 to 9.", "known_errors": "Cells' barriers scatter by a median 21% of their mean. A missed chain leaves a barrier too high, and a missed site too low. Searched twice as hard from another seed, 11 barriers under 2.8 eV moved by a mean of 7% (37% at worst). Higher ones are usually too high: 11 moved by a mean of 12% (39% at worst), mostly downwards. The RPA, at r²SCAN's structures, differed from 113 full shells' barriers by a mean of 4%, and VASP's r²SCAN from 14 barriers by 1%. In cells four times as large, 9 barriers at charge +1 moved by a mean of 1.4%, and 3 other saddles weren't found again. Real films have rarer and deeper traps, and other defects, than a few small cells do.", "film_alone": {"atoms_in_a_cell": {"In": 42, "O": 63}, "density_g_per_cm3": 7.13, "r²SCAN_permittivity_at_Γ_as_a_median_of_three_cells": {"static": 15.25, "optical": 4.4}, "gap_at_Γ_eV": {"r²SCAN": 1.14, "r²SCAN+rVV10": 1.1, "PBEsol": 0.56, "HSE06": 2.1, "DD-PBE0": 2.64}}, "definitions": "A cell's barrier is the highest top on the lowest chain of hops found that takes the guest from its lowest site to a site at least 10 Å away, and counts from the lowest site. The search, in r²SCAN, pulled the guest from the low sites in many directions, ran elastic bands between some of them, converged the saddles that mattered, and relaxed to both sides of each. The other methods were run only at the first site and r²SCAN's one or two highest tops, so they can miss their own highest. It's that atom's own barrier, with no field and no other defect. The charge is the whole cell's, and the barrier has no correction for its images. The film's strain energy is that of its atoms as they stand, with the guest taken away, over the untouched film. Its lasting change compares the last site with the first, each emptied and relaxed. Two of the film's atoms count as bonded up to 0.33 Å over their covalent radii's sum, unless both are Si, Ge, B or P and they share two or more N, O or C neighbours. A bond is listed as broken or made only if their distance also changes by over 0.5 Å, and a metal's contacts with metals, Si or Ge aren't listed.", "this_charge's_mean_energy_over_the_stablest_at_mid-gap_eV": {"r²SCAN": 0.0, "HSE06": 0.0}, "methods_spread_percent_of_r²SCAN's": 8, "methods_agree_on_the_cells'_order": true, "rates": {"about": "log₁₀ of the rate a second of such a move, from each method's mean barrier, with an assumed prefactor of 10¹³ a second, no field, and the film and the charge unchanged. An error of 0.2 eV is 1.5 powers of ten at 400 °C.", "100 °C": {"r²SCAN": -59.9, "r²SCAN+rVV10": -60.1, "PBEsol": -54.4, "HSE06": -57.9, "DD-PBE0": -58.0, "r²SCAN's_slowest_and_fastest_cells": [-71.5, -48.5]}, "400 °C": {"r²SCAN": -27.4, "r²SCAN+rVV10": -27.5, "PBEsol": -24.4, "HSE06": -26.3, "DD-PBE0": -26.4, "r²SCAN's_slowest_and_fastest_cells": [-33.8, -21.1]}}, "by_cell": {"cell 1": {"search": "11 paths that a learned potential proposed, 779 pulls and 22 bands met 582 sites and 142 converged saddles, in 48,654 force calls, of which the last 6,918 gained little or nothing. It had gone on from a lower site that was found after it first ended.", "barrier_eV": {"r²SCAN": 4.55, "r²SCAN+rVV10": 4.54, "PBEsol": 4.25, "HSE06": 4.51, "DD-PBE0": 4.5}, "r²SCAN": {"lowest_site": {"film's_bonds_changed": {"broken": {"In–O": 45}, "made": {"In–O": 44}}, "neighbours_Å": "O 1.67, O 1.76, O 1.79, O 1.83, O 2.09, O 2.71", "guest's_Bader_charge_e": 2.33, "cell's_moment_μB": 0, "film's_strain_energy_eV": 9.53, "atoms_within_3.6_Å_of_the_guest_xyz": "O -0.65 -1.53 0.02; O 1.67 -0.24 0.50; O -0.41 0.61 1.63; O 0.59 0.14 -1.73; O -1.91 0.73 -0.44; O 0.41 2.61 -0.64; In -0.77 2.63 1.33; In 2.75 -0.67 -1.28; In -1.30 2.23 -1.85; In 2.01 -0.68 2.52; In -1.79 -2.35 1.69; O 0.12 -1.92 2.83; In -0.14 -3.30 -1.14; In -2.97 -0.88 -1.64; O 1.84 -2.67 -1.42; O -1.38 -2.17 -2.46"}, "highest_top": {"distance_from_the_lowest_site_Å": 6.1, "film's_bonds_changed_since_then": {"broken": {"In–O": 22}, "made": {"In–O": 20}}, "guest's_Bader_charge_e": 2.22, "cell's_moment_μB": 0, "film's_strain_energy_eV": 12.5, "atoms_within_3.6_Å_of_the_guest_xyz": "O 0.15 -1.34 -1.04; O 0.60 1.23 -1.03; O -1.57 0.04 0.67; O 1.09 0.05 1.36; In -0.62 -0.29 2.78; In -0.99 2.71 -0.93; O -1.86 1.18 -2.12; O -0.70 -2.36 1.93; In 3.01 0.90 -0.25; In -0.51 -0.06 -3.13; In 0.00 -3.19 0.09; O -0.15 3.22 0.92; In 1.54 2.08 2.44; O 2.08 -2.93 0.09"}, "hops": [{"top_eV": 4.43, "next_site_eV": 3.23, "neighbours_there_Å": "O 1.70, O 1.70, O 1.77, O 1.82, O 2.26", "guest_moves_Å": 3.0, "film's_largest_move_Å": 3.8, "lesser_sites_passed": 3}, {"top_eV": 4.18, "top_is": "the highest point of a pull or a band, as no saddle converged", "neighbours_at_the_top_Å": "O 1.69, O 1.70, O 1.72, O 1.75", "next_site_eV": 0.58, "guest_moves_Å": 0.3, "film's_largest_move_Å": 2.3, "lesser_sites_passed": 2}, {"top_eV": 4.55, "next_site_eV": 2.89, "neighbours_there_Å": "O 1.70, O 1.70, O 1.71, O 1.75", "guest_moves_Å": 3.4, "film's_largest_move_Å": 3.1, "lesser_sites_passed": 4}, {"top_eV": 4.02, "next_site_eV": 2.55, "neighbours_there_Å": "O 1.65, O 1.75, O 1.80, O 2.07, O 2.08, O 2.78", "guest_moves_Å": 1.6, "film's_largest_move_Å": 0.9, "lesser_sites_passed": 1}, {"top_eV": 3.88, "next_site_eV": 1.32, "neighbours_there_Å": "O 1.70, O 1.72, O 1.82, O 1.85, O 2.28, O 2.45", "guest_moves_Å": 0.8, "film's_largest_move_Å": 2.5, "lesser_sites_passed": 4}, {"top_eV": 4.31, "next_site_eV": 2.84, "neighbours_there_Å": "O 1.65, O 1.78, O 1.79, O 1.87, O 1.99", "guest_moves_Å": 2.8, "film's_largest_move_Å": 2.8, "lesser_sites_passed": 4}], "film's_bonds_changed_at_the_end": {"broken": {"In–O": 28}, "made": {"In–O": 30}}, "lasting_change_in_the_film_eV": 1.64}}}, "doubts": ["Some of these results are doubtful; see the notes after them."], "notes_on_the_results": {"doubts": ["At the highest top in cell 1, in PBEsol, an electron lies in the film, away from the guest.", "In cell 1 the guest leaves the film damaged, so a lower way probably exists, which may be a collective one.", "In the single step over the highest top in cell 1, one of the film's atoms moves 1.1 Å, and the guest only 0.2 Å. That may be what frees the guest, or a lower chain may avoid it.", "The highest top in cell 2 is the highest point of a pull or a band, as no saddle converged, so it's rough, and more often too high than too low.", "In cell 2 the guest leaves the film damaged, so a lower way probably exists, which may be a collective one."]}, "run_times": ["further relaxations at one charge, in r²SCAN at the searches' cutoff, in our DFT code, 2 runs (106 atoms): 100 to 128 s each on one H100.", "a stretch of the search for hops, in r²SCAN at the searches' cutoff, in our DFT code, 9 runs (106 atoms): 322 to 2,095 s each on one H100.", "searches for saddles and their ends with a learned potential, and not DFT, 6 runs (106 atoms): 688 to 905 s each on one shared H100.", "saddles from proposed paths, in r²SCAN at the searches' cutoff, in our DFT code, 2 runs (106 atoms): 142 to 145 s each on one H100.", "relaxations of the film with the guest taken out, in r²SCAN at the searches' cutoff, in our DFT code, 3 runs (105 atoms): 284 to 805 s each on 4 vCPUs (AMD EPYC 9755).", "single points in r²SCAN, with the search for lower states, in our DFT code, 9 runs (105 to 106 atoms): 83 to 1,958 s each on 8 vCPUs (AMD EPYC 9755).", "bands that could complete a lower chain, in r²SCAN at the searches' cutoff, in our DFT code, 2 runs (106 atoms): 32 to 49 s each on one H100.", "single points in r²SCAN, then r²SCAN+rVV10, then PBEsol, with the search for lower states, in our DFT code, 6 runs (106 atoms): 210 to 289 s each on 8 vCPUs (AMD EPYC 9755).", "single points in HSE06, then DD-PBE0, with the search for lower states, in our DFT code, 6 runs (106 atoms): 33 to 59 s each on one H100."]}